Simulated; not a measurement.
{"material": "amorphous SiO₂/largely crystalline HfO₂ with an oxide layer of 50% Al and 50% Be, at 3.6×10¹⁴ cations/cm²", "family": "thinner and thicker dipole layers between amorphous silica and largely crystalline hafnia", "design": {"dopant": "Be", "codopant": "Al", "share": 50, "cations": 4}, "added_cations_1e14_per_cm2": {"Al": 1.81, "Be": 1.81}, "method": "Learned potentials made this structure. NEP89 quenched the two films, and PET-MAD relaxed them, and then, with every mass set to 25 u, melted the middle of the stack at 5000 K, held it at 3200 K for 4.5 ps, cooled it to 1400 K in 9 ps and then to 100 K, and relaxed it. r²SCAN at 500 eV (PAW, Γ point, dipole correction) then relaxed it for up to 12 steps, towards 0.12 eV/Å. Atoms tagged 0 stayed where the potentials put them, and those tagged 2 moved as one body. The undoped stacks' and crystalline oxides' values were calculated beforehand in the DFT code, with the same PAW files. A threshold shift is the vacuum step of a blank, which is the same stack with a layer of HfO₂, less this stack's. The blank's layer has as many cations as this one. What HSE06 adds to the blank is taken from a blank with eight. No cell was tested for whether bonds still join the silica to the hafnia.", "check_against_measurements": "At this dose the method failed its check. With La, Al and Y, mean shifts from the blank were 0.165 V off, where predicting no shift gives 0.166, though the three came out in the measured order. From the stack with no layer, which wasn't the check's zero, they were 0.05 V off. The measured values were interpolated or scaled from other doses, and the other elements and quantities are unchecked at this one. Measured with Al alone, in other stacks: +40 mV for each 10¹⁴/cm² (Suarez-Segovia et al., IEEE Electron Device Letters), and +0.12 V for 0.56 nm of its oxide (Zheng et al., IEEE Transactions on Electron Devices, 2022). No measured shift was compared for Be.", "limits": "There is no silicon channel, gate metal or fixed charge, and the layer was put at the interface by hand. The potentials have no explicit long-range electrostatics. PET-MAD's energies favour large dipoles more than r²SCAN's do, so it probably exaggerates differences between layers. The slab's free faces can set its gap. The melt's height is fixed by an assumed volume for each oxide, which the added thickness mostly repeats.", "note": "This is one small glass. Its step scatters from glass to glass by 0.6 to 1.2 V, depending on the layer, so only the mean of many is a prediction. A state's shares are as the DFT code divides it among the atoms, and another division would give other shares.", "zero_of_the_shifts": "The blank only adds HfO₂ to HfO₂, which should shift nothing, yet its vacuum step lies 0.21 ± 0.05 V from that of the stack with no layer, for an unknown cause. So the zero of these shifts is unsure by about that much, and those from the blank were mostly more negative than the measured ones.", "threshold_shift_of_all_cells_V": {"mean": 0.135, "standard_error": 0.071, "cells": 126, "mean_from_the_stack_with_no_layer": 0.341}, "r2SCAN": {"vacuum_step_hafnia_less_silica_eV": -1.963, "slab_gap_eV": 4.097, "highest_filled_state_shares": {"Si": 0.04, "O": 0.93, "Hf": 0.02, "Al": 0.0, "Be": 0.01}, "lowest_empty_state_shares": {"Si": 0.0, "O": 0.4, "Hf": 0.6, "Al": 0.0, "Be": 0.0}, "threshold_shift_V": -0.445, "largest_force_left_eV_per_angstrom": 0.113, "dopants": {"Al": {"effective_coordination_number": 4.36, "oxygen_bond_angstrom": 1.815, "share_of_its_oxygens_on_Si": 0.12, "share_of_its_oxygens_on_Hf": 0.88}, "Be": {"effective_coordination_number": 3.41, "oxygen_bond_angstrom": 1.572, "share_of_its_oxygens_on_Si": 0.57, "share_of_its_oxygens_on_Hf": 0.57}}, "Si_O_Si_bridges": 42, "oxygens_on_one_Si": 12, "O_O_bonds": 0}, "structure_from_the_learned_potentials": {"cell_angstrom": [10.5, 10.5, 27.0], "elements": "Si O O O O O Si O O O O O Si Si O Si O O O Si O O O Si O Si Si Si O O Si Si O Si Si Si O O O Si Si O Si O O Si O O O O O Si O Si O O O O Si O Si O Si O O O O O O O O O O O O O O O Hf Hf O O O O O Hf Hf Hf Hf O O O O O O O Hf O Hf Hf O Hf O Hf Hf O O O O O Hf O O O O O O Hf O O O Hf O O Hf Hf O Hf O O Hf O Hf Hf O Hf O O O O O O Hf Hf Al Be O O O O Be Al O", "tags": "110111110011111110000100100001110110001000001000001010101010001011100111111222121221212111212211212222212221112112122112121111122212212211122211111111111", "positions_angstrom": [[10.061, 1.389, 11.448], [2.016, 4.696, 15.003], [5.498, 1.942, 7.602], [5.146, 7.681, 11.55], [7.673, 4.366, 13.089], [3.472, 8.089, 9.641], [2.493, 6.832, 9.224], [2.327, 2.23, 14.496], [8.62, 5.064, 6.502], [3.021, 6.167, 7.808], [3.312, 1.237, 12.268], [9.001, 7.732, 10.827], [4.844, 8.601, 10.294], [9.121, 4.118, 12.418], [2.359, 5.715, 10.372], [5.778, 7.278, 14.619], [6.968, 5.957, 10.941], [2.45, 4.68, 5.599], [6.457, 4.384, 7.831], [3.416, 8.642, 6.063], [3.221, 0.674, 7.242], [8.443, 5.956, 8.888], [1.993, 8.897, 6.859], [6.089, 3.212, 6.78], [7.671, 9.31, 12.484], [8.752, 9.887, 7.124], [2.376, 6.126, 6.293], [6.188, 8.374, 7.614], [5.011, 3.895, 5.776], [3.991, 1.664, 9.74], [2.976, 5.177, 11.786], [4.479, 1.178, 11.19], [9.232, 0.253, 5.824], [8.505, 6.279, 10.472], [0.409, 4.938, 14.906], [0.744, 7.982, 7.386], [3.233, 3.182, 7.594], [9.786, 8.64, 7.296], [1.064, 7.53, 8.91], [7.53, 5.58, 7.618], [8.826, 3.444, 6.403], [0.48, 1.343, 7.442], [0.002, 1.269, 5.882], [3.533, 9.895, 5.033], [9.385, 5.081, 11.158], [3.462, 3.5, 5.995], [7.404, 2.807, 5.932], [4.726, 8.61, 6.996], [8.807, 0.345, 8.443], [3.287, 2.171, 5.088], [5.862, 6.232, 13.422], [3.953, 1.818, 8.143], [9.627, 10.392, 11.362], [2.821, 0.724, 5.636], [2.74, 6.308, 12.91], [9.991, 2.781, 5.475], [5.799, 1.699, 12.004], [9.069, 2.975, 7.945], [5.686, 6.18, 11.828], [6.768, 6.92, 7.196], [9.789, 1.638, 8.502], [0.836, 6.633, 6.455], [2.186, 2.237, 12.874], [7.237, 9.408, 6.95], [4.888, 10.071, 11.092], [10.426, 1.914, 9.941], [0.814, 1.584, 12.443], [3.229, 7.18, 5.382], [1.272, 0.677, 5.121], [6.799, 1.167, 14.41], [7.18, 7.063, 15.422], [6.035, 8.624, 9.209], [9.074, 6.992, 16.936], [3.57, 3.204, 16.364], [8.899, 1.884, 18.116], [10.018, 5.333, 21.918], [1.961, 5.339, 21.957], [7.529, 3.591, 20.149], [6.22, 10.228, 13.065], [0.813, 0.083, 21.538], [0.912, 1.859, 17.195], [10.055, 3.582, 19.961], [1.962, 8.832, 21.958], [2.46, 7.206, 16.978], [4.762, 5.345, 21.899], [10.139, 0.169, 17.805], [3.393, 8.837, 20.423], [10.331, 3.607, 17.888], [2.507, 6.88, 14.806], [3.764, 8.932, 18.165], [4.764, 1.844, 21.901], [0.955, 9.178, 17.51], [10.055, 7.085, 19.961], [4.804, 7.089, 19.941], [4.603, 3.707, 14.074], [6.079, 2.012, 17.751], [8.646, 5.34, 20.445], [6.396, 10.29, 16.699], [8.645, 1.84, 20.445], [0.813, 7.085, 21.54], [7.531, 7.092, 20.15], [6.054, 0.093, 21.533], [4.763, 8.842, 21.897], [6.33, 3.062, 13.694], [0.814, 3.584, 21.54], [2.275, 0.085, 20.14], [4.803, 3.588, 19.945], [6.272, 7.953, 17.8], [0.903, 5.214, 18.094], [3.671, 5.264, 18.39], [6.055, 3.592, 21.532], [10.32, 4.492, 13.475], [5.994, 5.234, 17.322], [7.203, 5.342, 21.962], [3.612, 1.855, 18.404], [2.277, 3.588, 20.143], [10.018, 8.841, 21.917], [7.742, 8.639, 16.789], [7.252, 3.424, 15.636], [1.965, 1.834, 21.957], [5.542, 8.831, 14.275], [6.055, 7.092, 21.53], [8.646, 4.801, 18.243], [4.518, 6.846, 15.58], [4.555, 6.944, 17.728], [7.839, 5.282, 16.51], [8.934, 10.491, 16.206], [3.394, 1.837, 20.426], [7.206, 1.844, 21.967], [7.527, 0.094, 20.151], [4.793, 3.632, 17.849], [7.203, 8.844, 21.963], [3.393, 5.34, 20.425], [4.792, 0.267, 17.862], [2.274, 7.088, 20.138], [8.645, 8.843, 20.444], [8.864, 9.114, 18.377], [0.481, 6.537, 15.304], [2.399, 3.709, 12.192], [4.802, 0.09, 19.944], [10.023, 1.834, 21.914], [10.053, 0.081, 19.958], [0.446, 7.043, 17.649], [7.49, 1.499, 16.408], [2.469, 1.814, 16.292], [8.857, 9.096, 11.486], [3.272, 0.251, 16.464], [9.853, 4.251, 15.978], [4.587, 5.045, 11.48], [9.027, 2.528, 12.046], [3.258, 3.646, 14.877], [2.53, 9.097, 16.66], [2.324, 8.777, 14.936]]}, "structure_after_r2SCAN": {"cell_angstrom": [10.5, 10.5, 27.0], "elements": "Si O O O O O Si O O O O O Si Si O Si O O O Si O O O Si O Si Si Si O O Si Si O Si Si Si O O O Si Si O Si O O Si O O O O O Si O Si O O O O Si O Si O Si O O O O O O O O O O O O O O O Hf Hf O O O O O Hf Hf Hf Hf O O O O O O O Hf O Hf Hf O Hf O Hf Hf O O O O O Hf O O O O O O Hf O O O Hf O O Hf Hf O Hf O O Hf O Hf Hf O Hf O O O O O O Hf Hf Al Be O O O O Be Al O", "tags": "110111110011111110000100100001110110001000001000001010101010001011100111111222121221212111212211212222212221112112122112121111122212212211122211111111111", "positions_angstrom": [[9.891, 1.189, 11.409], [1.794, 4.332, 15.011], [5.498, 1.942, 7.602], [5.15, 7.516, 11.551], [7.457, 4.059, 13.158], [3.422, 7.919, 9.703], [2.408, 6.723, 9.231], [2.152, 1.885, 14.45], [8.62, 5.064, 6.502], [3.021, 6.167, 7.808], [3.097, 1.022, 12.151], [8.811, 7.501, 11.013], [4.802, 8.441, 10.298], [8.891, 3.839, 12.448], [2.178, 5.561, 10.33], [5.565, 6.887, 14.65], [6.808, 5.672, 10.91], [2.45, 4.68, 5.599], [6.457, 4.384, 7.831], [3.416, 8.642, 6.063], [3.221, 0.674, 7.242], [8.401, 5.899, 8.932], [1.993, 8.897, 6.859], [6.089, 3.212, 6.78], [7.54, 9.216, 12.538], [8.752, 9.887, 7.124], [2.376, 6.126, 6.293], [6.188, 8.374, 7.614], [5.011, 3.895, 5.776], [4.006, 1.57, 9.732], [2.777, 4.97, 11.738], [4.362, 1.006, 11.19], [9.232, 0.253, 5.824], [8.36, 6.069, 10.54], [0.177, 4.551, 14.961], [0.744, 7.982, 7.386], [3.233, 3.182, 7.594], [9.786, 8.64, 7.296], [1.022, 7.494, 8.909], [7.53, 5.58, 7.618], [8.826, 3.444, 6.403], [0.48, 1.343, 7.442], [0.002, 1.269, 5.882], [3.533, 9.895, 5.033], [9.194, 4.839, 11.224], [3.462, 3.5, 5.995], [7.404, 2.807, 5.932], [4.726, 8.61, 6.996], [8.807, 0.345, 8.443], [3.287, 2.171, 5.088], [5.633, 5.918, 13.393], [3.953, 1.818, 8.143], [9.485, 10.187, 11.252], [2.821, 0.724, 5.636], [2.532, 6.05, 12.905], [9.991, 2.781, 5.475], [5.623, 1.48, 12.1], [9.069, 2.975, 7.945], [5.53, 5.947, 11.794], [6.768, 6.92, 7.196], [9.789, 1.638, 8.502], [0.836, 6.633, 6.455], [1.994, 2.002, 12.823], [7.237, 9.408, 6.95], [4.765, 9.891, 11.11], [10.365, 1.828, 9.978], [0.593, 1.366, 12.47], [3.229, 7.18, 5.382], [1.272, 0.677, 5.121], [6.476, 0.8, 14.501], [6.943, 6.596, 15.464], [5.996, 8.55, 9.22], [8.808, 6.533, 17.027], [3.235, 2.765, 16.428], [8.636, 1.421, 18.198], [9.754, 4.873, 21.982], [1.697, 4.878, 22.021], [7.265, 3.13, 20.213], [5.974, 9.903, 13.097], [0.549, -0.377, 21.602], [0.624, 1.4, 17.183], [9.791, 3.122, 20.025], [1.698, 8.372, 22.021], [2.229, 6.765, 17.017], [4.498, 4.884, 21.963], [9.858, -0.291, 17.86], [3.129, 8.377, 20.487], [10.063, 3.158, 17.937], [2.272, 6.509, 14.825], [3.507, 8.496, 18.211], [4.5, 1.384, 21.965], [0.693, 8.721, 17.593], [9.791, 6.624, 20.025], [4.54, 6.629, 20.005], [4.41, 3.395, 14.194], [5.78, 1.594, 17.744], [8.382, 4.88, 20.509], [6.138, 9.838, 16.806], [8.381, 1.38, 20.509], [0.549, 6.625, 21.604], [7.267, 6.632, 20.214], [5.79, -0.368, 21.597], [4.498, 8.382, 21.961], [6.131, 2.741, 13.8], [0.55, 3.124, 21.604], [2.011, -0.376, 20.203], [4.538, 3.128, 20.008], [6.02, 7.459, 17.837], [0.627, 4.766, 18.177], [3.391, 4.821, 18.453], [5.791, 3.131, 21.596], [10.094, 4.142, 13.52], [5.688, 4.763, 17.334], [6.938, 4.882, 22.026], [3.347, 1.41, 18.484], [2.013, 3.128, 20.206], [9.754, 8.38, 21.981], [7.479, 8.184, 16.839], [7.086, 2.996, 15.702], [1.7, 1.374, 22.021], [5.433, 8.458, 14.336], [5.791, 6.632, 21.594], [8.37, 4.32, 18.299], [4.284, 6.465, 15.584], [4.293, 6.48, 17.763], [7.562, 4.841, 16.587], [8.663, 10.032, 16.264], [3.13, 1.377, 20.489], [6.941, 1.384, 22.031], [7.263, -0.366, 20.215], [4.471, 3.179, 17.908], [6.938, 8.383, 22.027], [3.129, 4.879, 20.489], [4.51, -0.16, 17.916], [2.01, 6.627, 20.202], [8.381, 8.383, 20.508], [8.582, 8.664, 18.439], [0.241, 6.143, 15.39], [2.224, 3.487, 12.156], [4.538, -0.37, 20.008], [9.758, 1.374, 21.978], [9.789, -0.38, 20.022], [0.198, 6.586, 17.666], [7.22, 1.042, 16.46], [2.165, 1.371, 16.24], [8.71, 8.92, 11.538], [2.994, -0.169, 16.51], [9.653, 3.83, 16.032], [4.383, 4.876, 11.405], [8.8, 2.272, 12.0], [3.034, 3.27, 14.936], [2.266, 8.665, 16.743], [2.051, 8.388, 15.013]]}, "run_times": ["melt and quench of 2 cells with the learned potential PET-MAD, 64 runs (153 atoms): 2,022 to 5,559 s each on 4 vCPUs (AMD EPYC, Intel Xeon).", "r²SCAN relaxation, 128 runs (153 atoms): 87 to 717 s each on 16 vCPUs (AMD EPYC, Intel Xeon).", "HSE06 single point, 4 runs (153 atoms): 352 to 826 s each on 16 vCPUs (AMD EPYC, Intel Xeon)."]}